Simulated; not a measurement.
{"fragment": "AlH2(iPr-amd)", "formula": "AlC8H19N2", "abbreviations": {"iPr-amd": "N,N'-diisopropylacetamidinate, C8H17N2"}, "face": "NiAl(110)", "about": "Part of a network of reactions for the thermal atomic layer deposition of NiAl on itself. The slab was cut from the crystal at rev-vdW-DF2's lattice (a = 2.881 Å), and is 6.2 Å thick, with its lowest 50% of atoms held and Al and Ni outermost. In rev-vdW-DF2 it had the lowest surface energy of 8 endings of 5 low-index faces that aren't polar, each in its smallest cell, at chemical potentials midway between those of the film's equilibria with its two neighbouring solids. In rev-vdW-DF2's tests of this slab with Cl, CO and an adatom, a finer k-mesh than the energies' moved an energy of adsorption by up to 0.02 eV (1.2%), a wider cell (where the site was the same) by 0.01 eV (1.1%), and more held layers by 0.04 eV (2.9%), where the percentages are of those energies' mean size.", "method": "Plane-wave PAW DFT. rev-vdW-DF2 made the structures and vibrations, from starts that learned potentials proposed, and r²SCAN+rVV10, optB88-vdW and RPBE are single points on those structures. optB88-vdW is close kin to rev-vdW-DF2, so their agreement shows little, and RPBE has no dispersion, so it binds large fragments too weakly. A star marks what is adsorbed. Each fragment is alone in its cell on a clean face, where a film that grows is crowded and rough. Energies are electronic, with no zero-point energy unless they say so. The slab is Al56Ni56, with its lowest 56 atoms held, in a cell of 1.64 nm² by 25 Å, with a dipole correction. Its k-mesh is 2×2 shifted for structures and 3×3 for energies, which are extrapolated from a Gaussian smearing of 0.2 eV. Each energy had a search for lower electronic states. rev-vdW-DF2's also tested for a magnet, and the other methods have spin only where it found one. Free molecules and solids were relaxed in rev-vdW-DF2 too, in cells and meshes of their own, and each method has one cutoff for them and the slab. Atoms count as bonded within 1.22 times the sum of their covalent radii plus 0.1 Å, and hollows of different stacking aren't told apart. Wavenumbers are with the slab held still, so by the reduced mass the stretch of a bond to one of its atoms is too low, by up to about half where that atom is much the lighter.", "search": "The learned potential PET-MAD relaxed 112 starts, which were made by docking it at random sites. It then tried 96 changes to the lowest. Another learned potential relaxed 144 more starts. DFT relaxed 4 of the proposed structures.", "known_errors": ["Against 9 binding energies of H, O and small molecules on Ru, Rh and Ir, derived from measurements, the mean absolute error was 0.33 eV (29% of the mean size) in rev-vdW-DF2, 0.49 (43%) in r²SCAN+rVV10, 0.33 (29%) in optB88-vdW and 0.29 (25%) in RPBE. In rev-vdW-DF2, all of them were too strong. RPBE's error is mostly that of NH₃ and two alkanes, which it binds too weakly or not at all. In rev-vdW-DF2, 7 differences between them of over 0.2 eV (0.61 on average) were 25% off, and 100% had the right sign. So rev-vdW-DF2 missed our pass mark (0.2 eV and 25%, with differences under 50% off and 85% right in sign). Trends between faces are barely tested. No measured case had a halogen, a precursor or a large ligand, or was on Mo or a compound.", "In all 26 whole reactions that were checked against tabulated enthalpies (of metal halides, carbonyls and RuO₄), all four methods put the way from the gaseous precursor to the film too far uphill, by a mean 1.6 to 1.9 eV a molecule (47% to 57% of the mean size). Their spread doesn't show this error, and how it's shared among the steps is unknown.", "A random 75 early fragments were searched again, about three times as hard and from another seed. In rev-vdW-DF2 that found a state over 0.1 eV lower (3% of a mean formation energy) in 6 of them, by at most 0.8 eV. The larger ones among them had had about 50 to 65 starts on PET-MAD, where later ones have 112."], "first_starts_that_became_something_else_on_PET-MAD": {"AlH(iPr-amd)* + H*": 57, "Al(iPr-amd)* + 2 H*": 5}, "adsorption_energy_eV": {"reaction": "AlH2(iPr-amd)(g) → AlH2(iPr-amd)*", "rev-vdW-DF2": -2.29, "r²SCAN+rVV10": -2.74, "optB88-vdW": -2.25, "RPBE": -1.11, "range": "1.63 eV, 78% of their mean size (0.49 eV without RPBE)", "signs": "agree"}, "formation_energy_eV": {"reaction": "Al(solid) + 8 CH4(g) + 2 NH3(g) → AlH2(iPr-amd)* + 9.5 H2(g)", "rev-vdW-DF2": 3.93, "r²SCAN+rVV10": 4.43, "optB88-vdW": 3.69, "RPBE": 6.83, "range": "3.14 eV, 67% of their mean size (0.74 eV without RPBE)", "signs": "agree"}, "desorption": {"about": "Whole, by detailed balance with an ideal gas, assuming that every collision sticks with no barrier, on 15 sites a nm². It may react sooner. The adsorbate's atoms vibrate harmonically on a rigid slab, with imaginary modes and those under 50 cm⁻¹ raised to that, which understates the entropy of what is loosely bound.", "°C": [200, 300, 400], "rev-vdW-DF2_zero_point_change_on_adsorbing_eV": 0.01, "free_energy_of_adsorption_at_10_Pa_eV": {"rev-vdW-DF2": [-0.89, -0.61, -0.33], "r²SCAN+rVV10": [-1.34, -1.05, -0.77], "optB88-vdW": [-0.84, -0.56, -0.28], "RPBE": [0.3, 0.58, 0.86]}, "log10_rate_constant_per_s": {"rev-vdW-DF2": [-5.7, -1.6, 1.3], "r²SCAN+rVV10": [-10.4, -5.5, -2.1], "optB88-vdW": [-5.2, -1.2, 1.6], "RPBE": [6.9, 8.8, 10.1], "range": [17.3, 14.3, 12.2], "range_without_RPBE": [5.2, 4.3, 3.7]}}, "in_rev-vdW-DF2": {"bonded": "Al to 2 Al and 2 Ni; H to 1 Ni (×2)", "bonds_to_the_slab_Å": {"Al1–Ni(s)": [2.4, 2.4], "Al1–Al(s)": [2.9, 2.96], "H29–Ni(s)": [1.54], "H30–Ni(s)": [1.54]}, "own_bonds_Å": {"Al1–C6": 2.35, "C2–C6": 1.5, "Al1–N7": 1.92, "C6–N7": 1.34, "N7–C8": 1.46, "C8–C10": 1.53, "C8–C14": 1.53, "Al1–N18": 1.92, "C6–N18": 1.34, "N18–C19": 1.46, "C19–C21": 1.53, "C19–C25": 1.53, "Al1–H29": 1.89, "Al1–H30": 1.89}, "bader_charge_e": 0.44, "bader_charges_e": {"Al1": 2.15, "C2": 0.02, "C6": 0.97, "N7": -1.36, "C8": 0.39, "C10": 0.02, "C14": 0.02, "N18": -1.37, "C19": 0.38, "C21": 0.02, "C25": 0.02}, "work_function_eV": {"clean": 4.87, "with_it": 3.77}, "d_band_centre_of_the_bonded_atoms_when_clean_eV": -1.54, "largest_move_of_a_slab_atom_Å": 0.22, "wavenumbers_cm-1": "0 39 47 53 63 75 81 95 102 116 164 178 216 225 233 236 243 252 267 269 273 293 378 408 414 434 465 499 538 572 668 781 795 799 825 865 899 900 915 920 923 1004 1013 1075 1106 1118 1122 1149 1158 1242 1297 1312 1336 1345 1347 1349 1356 1368 1368 1413 1424 1426 1430 1433 1442 1443 1445 1450 1451 1462 1496 1677 1686 2872 2919 2923 2930 2938 2942 2962 2989 2996 3004 3007 3008 3009 3010 3010 3012 3091", "structure_Å": "Al1 0.00 0.00 1.92; C2 0.29 -0.31 5.74; H3 -0.71 -0.44 6.18; H4 0.71 0.62 6.15; H5 0.92 -1.14 6.05; C6 0.19 -0.21 4.24; N7 -0.52 0.74 3.61; C8 -1.29 1.80 4.26; H9 -1.20 1.68 5.35; C10 -0.74 3.17 3.88; H11 0.33 3.26 4.14; H12 -1.29 3.97 4.39; H13 -0.83 3.34 2.79; C14 -2.77 1.67 3.89; H15 -2.91 1.81 2.80; H16 -3.37 2.44 4.40; H17 -3.17 0.68 4.16; N18 0.76 -1.03 3.35; C19 1.63 -2.18 3.56; H20 1.87 -2.53 2.54; C21 0.94 -3.35 4.26; H22 0.00 -3.60 3.74; H23 0.70 -3.14 5.31; H24 1.58 -4.24 4.23; C25 2.98 -1.80 4.20; H26 2.88 -1.48 5.25; H27 3.66 -2.66 4.17; H28 3.45 -0.98 3.63; H29 -1.59 -0.95 1.51; H30 1.42 1.18 1.50; Al(s) -1.26 1.77 -0.10; Al(s) 1.19 -1.70 -0.11; Ni(s) 1.16 0.89 0.01; Ni(s) -1.23 -0.80 0.02"}, "run_times": ["a search for a fragment's poses with the learned potential PET-MAD (142 atoms): 1,685 s on 16 vCPUs (AMD EPYC).", "relaxations with a learned potential, and not DFT (142 atoms): 34 s on one shared H100.", "rev-vdW-DF2 relaxation of a slab, 5 runs (112 to 142 atoms): 39 to 864 s each on 16 vCPUs (AMD EPYC, Intel Xeon).", "rev-vdW-DF2 single point on a slab, with a search for lower electronic states, 3 runs (112 to 142 atoms): 30 to 1,454 s each on 16 vCPUs (AMD EPYC, Intel Xeon).", "r²SCAN+rVV10 single point on a slab, with a search for lower electronic states, 2 runs (112 to 142 atoms): 181 to 303 s each on 16 vCPUs (AMD EPYC).", "optB88-vdW single point on a slab, with a search for lower electronic states, 2 runs (112 to 142 atoms): 49 to 151 s each on 16 vCPUs (AMD EPYC, Intel Xeon).", "RPBE single point on a slab, with a search for lower electronic states, 2 runs (112 to 142 atoms): 39 to 127 s each on 16 vCPUs (AMD EPYC, Intel Xeon).", "rev-vdW-DF2 force constants of an adsorbate by finite differences in the DFT code, 5 runs (142 atoms): 861 to 2,945 s each on 16 vCPUs (AMD EPYC, Intel Xeon)."]}